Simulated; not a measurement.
{"formula": "Na3Cr2P3S12", "space_group": "P2_1/c", "property": "orbital make-up of the electronic states", "method": {"name": "r²SCAN, with Löwdin's projections of the states", "program": "our DFT code", "known_error": "In our tests on 61 crystals, our DFT code and VASP agreed within 0.05 eV on a centre and 1 point on a share nine times in ten, but another choice of orbitals often changes a share by 10 to 60% of itself, and typically moves a centre by 0.1 eV, or by 0.3 for an early metal's d and 0.7 for a metal's p."}, "notes": ["Our DFT code projects the states on free atoms' orbitals, made orthogonal by Löwdin's method, and our own script averages over energy, so counts and shares are approximate.", "A shell's centre is the mean energy of the middle 80% of its filled states, over all its element's atoms, and its marks are the means around their 10% and 90% points. Its count includes its share of the bonds, so a formally empty shell has one too.", "Energies are from the valence-band top, and states are counted down to −17 eV. A shell may have gaps between its marks, so its centre is a mean and needn't be a level. Weight in a distant band can pull a mark far out, and the centre too.", "The shares of the highest filled and the lowest empty state are means over any states that are degenerate with them. Those within 0.3 eV can differ, since a flatter band nearby can outweigh that state.", "The rest of the states lies in shells that aren't named, such as most elements' outer s, or in no orbital, as between the atoms. Most metals' empty p shells aren't projected on, so their neighbours' counts and shares take in part of that weight.", "The remaining notes are on the crystal's structure and ground state.", "r²SCAN can choose the wrong magnetic order, or give one to a crystal that really has none."], "caution": "The crystal's structure or ground state is in some doubt; see the notes after the results.", "values": {"filled_shells": {"Cr 3d": {"electrons_per_atom": 4.7, "centre_eV": -1.81, "lower_mark_eV": -5.0, "upper_mark_eV": -0.4}, "P 3p": {"electrons_per_atom": 2.8, "centre_eV": null, "lower_mark_eV": null, "upper_mark_eV": -4.1}, "S 3p": {"electrons_per_atom": 4.6, "centre_eV": -2.44, "lower_mark_eV": -5.7, "upper_mark_eV": -0.5}}, "shares_within_0.3_eV_of_the_valence_band_top_percent": {"S 3p": 77, "Cr 3d": 21, "P 3p": 1, "the rest": 2}, "shares_within_0.3_eV_of_the_conduction_band_bottom_percent": {"Cr 3d": 50, "S 3p": 37, "P 3p": 3, "the rest": 11}, "shares_of_the_highest_filled_state_percent": {"S 3p": 91, "Cr 3d": 7, "the rest": 2}, "shares_of_the_lowest_empty_state_percent": {"Cr 3d": 50, "S 3p": 35, "P 3p": 4, "the rest": 12}}, "structure": {"cell": {"a": 9.797, "b": 11.287, "c": 19.361, "beta": 116.14}, "sites": [["Na", "4e", 0.2008, 0.0779, 0.1553], ["Na", "4e", 0.205, 0.0875, 0.4509], ["Na", "4e", 0.2955, 0.1174, 0.7969], ["Cr", "4e", 0.2866, 0.7317, 0.2111], ["Cr", "4e", 0.3, 0.7237, 0.4001], ["P", "4e", 0.0277, 0.6379, 0.2484], ["P", "4e", 0.2859, 0.7421, 0.5545], ["P", "4e", 0.4367, 0.1845, 0.6364], ["S", "4e", 0.1115, 0.564, 0.1782], ["S", "4e", 0.1224, 0.5575, 0.3544], ["S", "4e", 0.132, 0.6947, 0.7732], ["S", "4e", 0.1457, 0.6605, 0.5936], ["S", "4e", 0.16, 0.6704, 0.9538], ["S", "4e", 0.1995, 0.1436, 0.3004], ["S", "4e", 0.2122, 0.1943, 0.5907], ["S", "4e", 0.4094, 0.6449, 0.1414], ["S", "4e", 0.4156, 0.6293, 0.5255], ["S", "4e", 0.4563, 0.648, 0.3379], ["S", "4e", 0.4648, 0.6071, 0.7562], ["S", "4e", 0.4794, 0.6154, 0.9343]], "relaxed_in": "r²SCAN", "starting_structure": "a measured one from the Crystallography Open Database"}, "ground_state": {"method": "r²SCAN", "program": "our DFT code", "energy_above_hull_meV_per_atom": 0, "magnetic_order": "antiferromagnetic"}, "notes_on_the_results": {"notes": ["Part of P 3p lies far down, among the s bands, which pull its lower mark down to −13.0 eV, and can pull its centre too, which comes out at −7.72 eV, so neither is given as a value.", "The remaining notes are on the crystal's structure and ground state.", "Without a U, the gap in r²SCAN of a compound with moments on an open d shell can be several times too narrow."]}, "run_times": {"this_property": ["Our DFT code, r²SCAN single point with density of states (160 atoms, 3×3×3 k-mesh, 80-point k-mesh for the density of states, spin-polarised): 46 min on 32 vCPUs (Intel Xeon)."]}}